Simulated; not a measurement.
{"formula": "Mg4Pt3Au", "space_group": "P4/mmm", "property": "surface energy and work function", "of": {"face": "(1 0 0)", "termination": "half a plane of Mg, with Pt3Au at 1.51 Å beneath it as cut"}, "method": {"name": "r²SCAN on a slab", "program": "dft", "known_error": "In our r²SCAN tests, work functions were 0.2 eV too low on average and up to 0.7 (37 faces of 16 crystals), and five elements' mean surface energies within 21% of measurement; compounds' are untested."}, "notes": ["The surface stress is rough: in our test on one face of a metal, it went from 0.8 to 1.9 N/m with the mesh and the thickness.", "The cut leaves half of one plane on each side, and a face that ends in a whole plane can have very different values.", "The slab is bare and stoichiometric. A learned potential (PET-OMat) chose its cut and starting positions, from which r²SCAN relaxed it. A reconstruction may have been missed, and no other thickness was tried.", "The values leave out spin–orbit coupling."], "structure": {"cell": {"a": 3.018, "c": 14.001}, "sites": [["Mg", "2g", 0, 0, 0.1217], ["Mg", "2g", 0, 0, 0.3648], ["Pt", "1c", 0.5, 0.5, 0], ["Pt", "2h", 0.5, 0.5, 0.2449], ["Au", "1d", 0.5, 0.5, 0.5]], "relaxed_in": "r²SCAN", "starting_structure": "a guess, made by putting other elements into another crystal's structure, and relaxing or resizing it with learned potentials", "slab": {"atoms": 32, "thickness_A": 12.1, "surface_cell": {"a": 3.02, "b": 14.0, "gamma": 90.0}}}, "values": {"surface_energy_J_per_m2": 1.7, "work_function_eV": 3.5, "tensile_surface_stress_averaged_over_directions_N_per_m": 2.5, "outer_atoms_move_out_from_slab_middle_A": {"Mg": -0.07}}, "ground_state": {"method": "r²SCAN", "program": "dft", "energy_above_hull_meV_per_atom": 7, "magnetic_order": "none"}, "notes_on_the_results": {"notes": ["The cut breaks 28.4 Mg–Pt (2.72 to 2.74 Å), 9.5 Mg–Au (2.85 Å), 9.5 Mg–Mg (3.02 Å), 7.1 Pt–Pt (3.02 Å) and 2.4 Au–Au (3.02 Å) bonds per nm², for the two new faces together.", "Another cut of this face gives 1.65 J/m², as the mean of its two sides.", "Another cut of this face gives 1.63 J/m², as the mean of its two sides."]}, "run_times": {"this_property": ["The learned potential PET-OMat, first guess at the structure, which DFT may not use (8 atoms): 13 s on 4 vCPUs (AMD EPYC).", "The learned potential PET-OMat, screening and relaxations of candidate slabs, 4 runs (at most 112 atoms): from 19 s (1 face) to 3.2 min (15 faces) on 16 vCPUs, summing to 4.7 min.", "r²SCAN relaxation in a fixed cell (8 atoms, 144 k-points, cell with vacuum, 4 steps): 15 s on 4 vCPUs (AMD EPYC).", "r²SCAN relaxation in a fixed cell, 7 runs (cell with vacuum): from 11 s (16 atoms, 72 k-points, 3 steps) to 2.7 min (64 atoms, 24 k-points, 4 steps) on 16 vCPUs, summing to 9.3 min.", "r²SCAN single point, 4 runs (8 atoms): from 22 s (324 k-points, cell with vacuum) to 46 s (1,584 k-points) on 4 vCPUs, summing to 2.2 min.", "r²SCAN single point, 9 runs: from 18 s (16 atoms, 162 k-points, cell with vacuum) to 2.6 min (64 atoms, 36 k-points, cell with vacuum) on 16 vCPUs, summing to 9.6 min.", "Together these used 6.5 vCPU-hours.", "These runs were for 8 cuts of its faces together."]}}